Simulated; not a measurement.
{"formula": "Ac5Ta2O12", "space_group": "C2/m", "property": "effective masses", "method": {"name": "r²SCAN without spin–orbit coupling or phonons, as the bare bands' conductivity masses, averaged over each edge's carriers at 300 K", "program": "The DFT code and BoltzTraP2 26.3.1"}, "notes": ["A carrier's mass is the harmonic mean over directions.", "The distance to the next band is the least at one k-point, among the states within 0.1 eV of the edge.", "Spin–orbit coupling on its heavy atoms can change the masses markedly.", "The moments are held in their order, which a real crystal may have lost at 300 K. Another order, even of nearly the same energy, can halve or double a heavy mass.", "Values are capped at 50 mₑ. A heavier mass is only rough, and the interpolation's noise can make it far too light.", "The remaining notes are on the crystal's structure and ground state.", "r²SCAN can choose the wrong magnetic order, or give one to a crystal that really has none."], "caution": "Some of these results are doubtful; see the notes after them.", "structure": {"cell": {"a": 13.351, "b": 6.249, "c": 8.116, "beta": 107.32}, "sites": [["Ac", "2a", 0, 0, 0], ["Ac", "4i", 0.3079, 0, 0.6661], ["Ac", "4i", 0.3111, 0, 0.1429], ["Ta", "4h", 0, 0.233, 0.5], ["O", "4i", 0.0016, 0, 0.6779], ["O", "4i", 0.4985, 0, 0.6628], ["O", "8j", 0.1535, 0.259, 0.5749], ["O", "8j", 0.1564, 0.2494, 0.0805]], "relaxed_in": "r²SCAN", "starting_structure": "a calculated one from the Alexandria database"}, "values": {"electron_mass_mₑ": 13, "electron_masses_by_direction_mₑ": {"along c": 7.5, "along b": 12, "normal to the bc plane": "over 50"}, "electron_density_of_states_mass_mₑ": 10, "effective_density_of_conduction_states_at_300_K_per_cm3": 8.1e+20, "distance_to_the_next_conduction_band_of_its_spin_eV": 0.31, "hole_mass_mₑ": 14, "hole_masses_by_direction_mₑ": {"along b": 4.8, "at 2° from c": "over 50", "at 2° from the normal to the bc plane": "over 50"}, "hole_density_of_states_mass_mₑ": 13, "effective_density_of_valence_states_at_300_K_per_cm3": 1.2e+21, "distance_to_the_next_valence_band_of_its_spin_eV": 2.83}, "ground_state": {"method": "r²SCAN", "program": "dft", "energy_above_hull_meV_per_atom": 38, "magnetic_order": "antiferromagnetic"}, "notes_on_the_results": {"notes": ["Electrons: 7.47 mₑ along c, 11.8 along b and 170 normal to the bc plane, with a harmonic mean of 13.4. Their density-of-states mass, with all bands and valleys, is 10.1 mₑ. At the edge's own wavevector, the next band of its spin lies 0.31 eV higher. Among the states within 0.1 eV of the edge, that vertical distance is no smaller.", "Holes: 4.81 mₑ along b, 150 at 2° from c and 1500 at 2° from the normal to the bc plane, with a harmonic mean of 13.9. Their density-of-states mass, with all bands and valleys, is 13.3 mₑ. At the edge's own wavevector, the next band of its spin lies 2.99 eV lower. Among the states within 0.1 eV of the edge, that vertical distance falls to about 2.83 eV.", "The gap of these bands, 0.97 eV, is well under HSE06's, 1.73, so their edges may be other states than the real ones, or have other shapes.", "The magnetic cell is twice as large as the crystal's primitive cell. That folds the bands, so the next band can be the same one, brought from another wavevector.", "The remaining notes are on the crystal's structure and ground state.", "Where a spin is spread over several atoms, as here, the gap in r²SCAN was typically about half of HSE06's in our tests."], "on_the_method": {"known_error": "We have no test on magnets or on bands as narrow as its electrons' and holes', whose masses depend strongly on the functional, and whose real carriers often hop as small polarons."}}, "run_times": {"this_property": ["r²SCAN single point with band energies, 4 runs (38 atoms, 144 k-points, spin-polarised): from 2.3 min (bands at 42 k-points) to 23 min (bands at 320 k-points) on 16 vCPUs, summing to 52 min.", "BoltzTraP2, band interpolation and Boltzmann transport (38 atoms, 6 bands, 300 irreducible k-points): 3 s on 4 vCPUs (AMD EPYC).", "Together these used 14 vCPU-hours."]}}